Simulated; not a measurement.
{"formula": "K9Eu3Si12O32F2", "space_group": "P-1", "property": "refractive index and optical absorption", "method": {"name": "r²SCAN by independent particles, moved to HSE06's gap, without excitons, local fields, phonons or spin–orbit coupling", "program": "dft", "known_error": "We have no test on magnets, and in our tests on 54 other crystals with direct gaps over 1.2 eV, it missed the refractive index measured below the gap by 3% on average."}, "notes": ["Spin–orbit coupling, which is left out, splits a partly filled f shell, and may change the gap and this spectrum markedly.", "The onsets share the error of HSE06's gap. We have no test on trivalent europium, whose empty 4f level may set the gap, and in our tests on three chalcogenides of divalent europium, whose gaps start from 4f levels, HSE06 was 1 to 1.5 eV narrower than the measured gap.", "The remaining notes are on the crystal's structure and ground state.", "r²SCAN puts Eu's filled 4f levels too high, which narrows the gap of a compound of divalent Eu or closes it, and its volume can be 5% too small. It also binds trivalent Eu too weakly, by about 0.6 eV for each Eu atom beyond its usual error, in our test against measurement.", "Beside the open 4f shell of trivalent Ce, Eu or Yb, the gap in r²SCAN usually opens at the 4f levels, and was 4 to 8 times too narrow in our tests on five oxides.", "r²SCAN can choose the wrong magnetic order, or give one to a crystal that really has none."], "caution": "Some of these results are doubtful; see the notes after them.", "values": {"refractive_index_at_long_wavelengths": 1.51, "electronic_permittivity": 2.28, "refractive_index_at_589_nm": 1.52, "refractive_index_at_589_nm_by_polarisation": {"at 41° from c": 1.51, "at 45° from b": 1.52, "at 6° from a": 1.53}, "birefringence_at_long_wavelengths": 0.018, "birefringence_at_589_nm": 0.02, "abbe_number": 72, "onset_of_direct_absorption_at_1_per_μm_eV": 4.07, "onset_above_band_gap_eV": 0.0, "onset_of_direct_absorption_at_10_per_μm_eV": 9.78, "direct_absorption_at_589_nm_per_μm": 0, "efficiency_of_an_ideal_solar_cell_0.5_μm_thick_by_direct_absorption_percent": 0.0}, "structure": {"cell": {"a": 6.902, "b": 11.407, "c": 11.489, "alpha": 87.64, "beta": 89.81, "gamma": 80.11}, "sites": [["K", "1a", 0, 0, 0], ["K", "2i", 0.2285, 0.3855, 0.9817], ["K", "2i", 0.3265, 0.1939, 0.2217], ["K", "2i", 0.3314, 0.1515, 0.7864], ["K", "2i", 0.485, 0.6702, 0.4883], ["Eu", "1f", 0.5, 0, 0.5], ["Eu", "2i", 0.0144, 0.5138, 0.6648], ["Si", "2i", 0.0507, 0.2316, 0.5113], ["Si", "2i", 0.1559, 0.9112, 0.3026], ["Si", "2i", 0.1644, 0.8623, 0.6907], ["Si", "2i", 0.1905, 0.6962, 0.1608], ["Si", "2i", 0.2197, 0.6653, 0.8832], ["Si", "2i", 0.4825, 0.4852, 0.2589], ["O", "2i", 0.0007, 0.6502, 0.2104], ["O", "2i", 0.011, 0.7912, 0.6255], ["O", "2i", 0.0255, 0.3742, 0.5174], ["O", "2i", 0.0455, 0.9933, 0.7254], ["O", "2i", 0.0459, 0.6014, 0.8434], ["O", "2i", 0.1172, 0.8173, 0.4069], ["O", "2i", 0.1895, 0.8375, 0.1822], ["O", "2i", 0.2144, 0.6848, 0.0214], ["O", "2i", 0.2189, 0.7958, 0.8186], ["O", "2i", 0.266, 0.1624, 0.5429], ["O", "2i", 0.311, 0.422, 0.3124], ["O", "2i", 0.3413, 0.5144, 0.6512], ["O", "2i", 0.3414, 0.9705, 0.3286], ["O", "2i", 0.3579, 0.8712, 0.6195], ["O", "2i", 0.3987, 0.6259, 0.2182], ["O", "2i", 0.437, 0.5827, 0.8618], ["F", "2i", 0.2448, 0.1586, 0.0044]], "relaxed_in": "r²SCAN", "starting_structure": "a measured one from the Crystallography Open Database"}, "ground_state": {"method": "r²SCAN", "program": "dft", "energy_above_hull_meV_per_atom": 0, "magnetic_order": "ferrimagnetic", "kind_of_order_is_decided_in_this_method": false}, "notes_on_the_results": {"notes": ["Every transition is moved up by 3.22 eV, which makes the least direct gap 4.07 eV, as in HSE06. That is also its band gap.", "The transition across r²SCAN's least direct gap, at Γ, is forbidden or nearly so: its Kane energy 2|p|²/m is under 0.01 eV. No transition at that point up to 3.0 eV higher has a mean Kane energy of 1 eV.", "Some polarisation reaches 1 per μm at 4.07 eV, but from 4.33 to 4.65 eV none does, and only at 4.84 eV do they all. The first polarisation lies nearly perpendicular to the bc plane and the last at 31° from b, 85° apart. In between, the strongest absorption falls back to 0.00 per μm, at 4.58 eV.", "Up to 11 eV, the mean ε₂, smoothed by 0.1 eV, has a peak of 0.26 at 5.1 eV.", "The shift exceeds the gap that it corrects, so the strength of the absorption near the edge is uncertain. Where that absorption is strong, the index is uncertain too, even at long wavelengths. In a magnet one shift for all transitions is crude, and those within an ion's own shell, which colour many such crystals, are missing. r²SCAN misplaces the f levels of Eu, so the transitions from or to them are unreliable.", "A weaker band lies below the main absorption, and the onset at 1 per μm may be either's.", "The remaining notes are on the crystal's structure and ground state.", "Its Eu has a moment of about 6 μB, which marks it as trivalent, or nearly so. The real trivalent ion has no moment in its ground state, since its orbital moment, which is left out here, cancels its spin. r²SCAN also puts its one empty majority-spin 4f level at or just above the Fermi level, which closes any real gap or makes it far too narrow.", "The magnetic order is undecided, since the lowest states are too close to rank with confidence."]}, "run_times": {"this_property": ["HSE06 single point with band energies (58 atoms, 8 k-points, bands at 6 k-points, spin-polarised): 3.6 min on 32 vCPUs (AMD EPYC).", "r²SCAN single point with independent-particle optics (58 atoms, 48 k-points, 416 bands, k·p interpolation between the k-points, spin-polarised): 7.1 min on 16 vCPUs (AMD EPYC).", "r²SCAN single point with independent-particle optics (58 atoms, 48 k-points, 1 k-point for the optics, 111 empty bands, spin-polarised): 26 min on 16 vCPUs (AMD EPYC).", "Together these used 11 vCPU-hours."]}}